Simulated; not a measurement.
{"formula": "Ba2CeMoO6", "space_group": "I4/m", "property": "refractive index and optical absorption", "method": {"name": "r²SCAN+U by independent particles, moved to HSE06's gap, without excitons, local fields, phonons or spin–orbit coupling", "program": "dft", "known_error": "We have no test on magnets, and in our tests on 54 other crystals with direct gaps over 1.2 eV, it missed the refractive index measured below the gap by 3% on average."}, "notes": ["In a magnet one shift for all transitions is crude, and those within an ion's own shell, which colour many such crystals, are missing. r²SCAN+U misplaces the f levels of Ce, so the transitions from or to them are unreliable.", "The onsets share the error of HSE06's gap. In our one test on a magnet of a 4d or 5d metal HSE06's gap was about 2 eV wider than the measured one, and in 44 magnetic insulators of 3d metals it missed by 0.7 eV on average.", "The remaining notes are on the crystal's structure and ground state.", "The gap in r²SCAN+U may be too narrow, but a U on Mo or W can also open a gap in a crystal that is really a metal.", "r²SCAN+U can choose the wrong magnetic order, or give one to a crystal that really has none."], "caution": "Some of these results are doubtful; see the notes after them.", "values": {"refractive_index_at_long_wavelengths": 2.41, "electronic_permittivity": 5.8, "refractive_index_at_589_nm": 1.82, "refractive_index_at_589_nm_by_polarisation": {"across c": 2.04, "along c": 1.28}, "birefringence_at_long_wavelengths": 0.037, "birefringence_at_589_nm": 0.756, "abbe_number": null, "onset_of_direct_absorption_at_1_per_μm_eV": 1.48, "onset_above_band_gap_eV": 0.18, "onset_of_direct_absorption_at_10_per_μm_eV": 1.57, "direct_absorption_at_589_nm_per_μm": 5.6, "efficiency_of_an_ideal_solar_cell_0.5_μm_thick_by_direct_absorption_percent": 20.9}, "structure": {"cell": {"a": 5.975, "c": 8.633}, "sites": [["Ba", "4d", 0, 0.5, 0.25], ["Ce", "2a", 0, 0, 0], ["Mo", "2b", 0, 0, 0.5], ["O", "4e", 0, 0, 0.2561], ["O", "8h", 0.2298, 0.2988, 0]], "relaxed_in": "r²SCAN+U (U = 1 eV on Ce and 2.7 eV on Mo)", "starting_structure": "a calculated one, made by putting other elements into a structure from the Materials Project or the Crystallography Open Database and relaxing it with the learned potential PET-OMat"}, "ground_state": {"method": "r²SCAN+U", "program": "dft", "energy_above_hull_meV_per_atom": 8, "magnetic_order": "antiferromagnetic"}, "notes_on_the_results": {"notes": ["Every transition is moved up by 0.09 eV, which makes the least direct gap 1.31 eV, as in HSE06. That is also its band gap.", "The transition across r²SCAN+U's least direct gap is forbidden or nearly so: its Kane energy 2|p|²/m is under 0.01 eV. The first transition at that point whose mean Kane energy is 1 eV or more lies 2.44 eV higher.", "The polarisations' onsets lie close together: their spread, from where one reaches 1 per μm to where all do, is 0.07 eV.", "Up to 8 eV, the mean ε₂, smoothed by 0.1 eV, has peaks of 4.7 at 1.7 eV, 4.9 at 3.8 eV and 3.1 at 6.2 eV.", "Light of 589 nm lies above the direct gap, so the index there is the real part of a complex one, which we haven't tested and which can change fast with the wavelength. The mean index rises by 0.1019 from 656 to 486 nm, for an Abbe number of 8.1, which doesn't count, since the crystal absorbs at or near those wavelengths.", "Sunlight (AM1.5G) offers 35.7 mA/cm² above the band gap of 1.31 eV, of which a film 500 nm thick on a mirror, with no reflection at its front, absorbs 22.7. With only the radiative loss of a perfect absorber with that gap, a film's efficiency would be 20.9%.", "HSE06 can hold up moments and open a false gap in a compound of a 4d or 5d metal that is really a metal, as many ruthenates and molybdates are.", "The remaining notes are on the crystal's structure and ground state.", "The crystal's relaxation began in space group P-1 with 10 atoms in the primitive cell, and ended within 0.03 Å of the higher symmetry of space group I4/m."]}, "run_times": {"this_property": ["HSE06 single point with band energies, 2 runs (20 atoms, 24 k-points, bands at 5 k-points, spin-polarised): 3.8 to 4.9 min each on 16 vCPUs (AMD EPYC).", "PBEsol+U single point, 2 runs (20 atoms, 8 k-points, spin-polarised): 16 to 25 s each on 4 vCPUs (Intel Xeon).", "PBEsol+U search for the lowest filling of the orbitals (20 atoms, 8 k-points, spin-polarised, light settings): 98 s on 4 vCPUs (AMD EPYC).", "r²SCAN+U single point with independent-particle optics, 2 runs (20 atoms, 126 k-points, spin-polarised): 2.2 min (1 k-point for the optics, 81 empty bands) and 22 min (119 empty bands, k·p interpolation between the k-points) on 16 vCPUs.", "Together these used 9.0 vCPU-hours."]}}